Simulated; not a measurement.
{"formula": "C13H10Br2N2", "space_group": "C2/c", "property": "electric field gradients and quadrupole couplings", "method": {"name": "r²SCAN+rVV10", "program": "dft", "known_error": "In our tests on 74 crystals, 83 quadrupole couplings of various elements lay typically 10% from the measured ones, and within 25% four times in five, though small ones can be far off."}, "notes": ["The gradients are for atoms at rest. Vzz is the tensor's principal value of largest size. A coupling is the size of eQVzz/h, for the isotope's tabulated quadrupole moment Q (Stone, IAEA, INDC(NDS)-0833, 2021). A site's number counts its element's sites in the structure's order.", "Our tests had no ²H, and no ¹⁴N in a molecule. Where water or a CH₃, NH₃ or NH₄ group turns, a measured coupling is an average, and can be far smaller.", "The remaining notes are on the crystal's structure and ground state.", "In a crystal of molecules, the gap in r²SCAN+rVV10 was typically 35 to 45% narrower than by G₀W₀ in our tests."], "structure": {"cell": {"a": 12.76, "b": 10.516, "c": 9.149, "beta": 104.9}, "sites": [["C", "4e", 0, 0.0516, 0.25], ["C", "8f", 0.0283, 0.268, 0.5422], ["C", "8f", 0.0624, 0.1728, 0.7866], ["C", "8f", 0.0805, 0.2576, 0.9292], ["C", "8f", 0.0932, 0.0342, 0.8352], ["C", "8f", 0.106, 0.2224, 0.659], ["C", "8f", 0.2185, 0.2216, 0.6709], ["H", "8f", 0.0265, 0.1143, 0.1718], ["H", "8f", 0.0417, 0.3097, 0.4404], ["H", "8f", 0.1042, 0.0253, 0.9573], ["H", "8f", 0.143, 0.2219, 0.0249], ["H", "8f", 0.1712, 0.0086, 0.8147], ["N", "8f", 0.1882, 0.2826, 0.3096], ["Br", "8f", 0.1332, 0.4329, 0.9052]], "relaxed_in": "r²SCAN+rVV10", "starting_structure": "a measured one from the Crystallography Open Database"}, "values": {"sites": {"C1": {"Vzz_1e21_V_per_m2": 1.07, "asymmetry": 0.65}, "C2": {"Vzz_1e21_V_per_m2": 3.63, "asymmetry": 0.45}, "C3": {"Vzz_1e21_V_per_m2": -0.67, "asymmetry": 0.67}, "C4": {"Vzz_1e21_V_per_m2": 4.07, "asymmetry": 0.36}, "C5": {"Vzz_1e21_V_per_m2": 1.26, "asymmetry": 0.42}, "C6": {"Vzz_1e21_V_per_m2": -1.91, "asymmetry": 0.21}, "C7": {"Vzz_1e21_V_per_m2": -3.64, "asymmetry": 0.05}, "H1": {"Vzz_1e21_V_per_m2": 2.85, "asymmetry": 0.02, "isotope": "2H", "quadrupole_coupling_size_MHz": 0.197, "highest_NQR_line_MHz": 0.149}, "H2": {"Vzz_1e21_V_per_m2": 2.8, "asymmetry": 0.03, "isotope": "2H", "quadrupole_coupling_size_MHz": 0.193, "highest_NQR_line_MHz": 0.146}, "H3": {"Vzz_1e21_V_per_m2": 2.73, "asymmetry": 0.05, "isotope": "2H", "quadrupole_coupling_size_MHz": 0.189, "highest_NQR_line_MHz": 0.144}, "H4": {"Vzz_1e21_V_per_m2": 2.7, "asymmetry": 0.04, "isotope": "2H", "quadrupole_coupling_size_MHz": 0.187, "highest_NQR_line_MHz": 0.142}, "H5": {"Vzz_1e21_V_per_m2": 2.73, "asymmetry": 0.03, "isotope": "2H", "quadrupole_coupling_size_MHz": 0.189, "highest_NQR_line_MHz": 0.143}, "N": {"Vzz_1e21_V_per_m2": -8.09, "asymmetry": 0.04, "isotope": "14N", "quadrupole_coupling_size_MHz": 4.0, "highest_NQR_line_MHz": 3.04}, "Br": {"Vzz_1e21_V_per_m2": 75.5, "asymmetry": 0.08, "Vzz_axis": "towards a neighbouring C", "isotope": "79Br", "quadrupole_coupling_size_MHz": 564, "highest_NQR_line_MHz": 282}}}, "ground_state": {"method": "r²SCAN+rVV10", "program": "dft", "energy_above_hull_meV_per_atom": 376, "magnetic_order": "none"}, "notes_on_the_results": {"notes": ["Among the atoms of Br, Vzz lies along 2 different directions.", "By Löwdin's projections, Br's p orbital along the axis of Vzz holds 1.21 electrons, and the two across it 1.96 each on average. These counts move charge from anions to cations, so they compare only between sites with like neighbours, and to about 0.03 electron. In our tests such counts followed large changes of a gradient, but not always those of about 10%.", "The remaining notes are on the crystal's structure and ground state.", "Its volume ends 6% smaller than in the measured structure from which it began. The calculation leaves out thermal and zero-point expansion."]}, "run_times": {"this_property": ["r²SCAN+rVV10 single point with electric field gradients (54 atoms, 75 k-points): 26 s on 16 vCPUs (AMD EPYC).", "r²SCAN+rVV10 single point (54 atoms, 75 k-points): 26 s on 16 vCPUs (AMD EPYC).", "Together these used 14 vCPU-minutes."]}}